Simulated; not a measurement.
{"formula": "RhTi2S4", "space_group": "C2/m", "property": "electric field gradients and quadrupole couplings", "method": {"name": "r²SCAN", "program": "dft", "known_error": "In our tests on 74 crystals, 83 quadrupole couplings of various elements lay typically 10% from the measured ones, and within 25% four times in five, though small ones can be far off."}, "notes": ["The gradients are for atoms at rest. Vzz is the tensor's principal value of largest size. A coupling is the size of eQVzz/h, for the isotope's tabulated quadrupole moment Q (Stone, IAEA, INDC(NDS)-0833, 2021). A site's number counts its element's sites in the structure's order."], "caution": "Some of these results are doubtful; see the notes after them.", "structure": {"cell": {"a": 12.796, "b": 3.426, "c": 5.895, "beta": 116.49}, "sites": [["Rh", "2a", 0, 0, 0], ["Ti", "4i", 0.2575, 0, 0.2672], ["S", "4i", 0.1203, 0, 0.4526], ["S", "4i", 0.3726, 0, 0.0339]], "relaxed_in": "r²SCAN", "starting_structure": "a calculated one from the Alexandria database"}, "values": {"sites": {"Rh": {"Vzz_1e21_V_per_m2": 4.18, "asymmetry": 0.69}, "Ti": {"Vzz_1e21_V_per_m2": -1.32, "asymmetry": 0.45, "Vzz_axis": "at 58° to its shortest bond (to S)", "isotope": "49Ti", "quadrupole_coupling_size_MHz": 7.86, "highest_NQR_line_MHz": 1.65}, "S1": {"Vzz_1e21_V_per_m2": 4.92, "asymmetry": 0.1, "isotope": "33S", "quadrupole_coupling_size_MHz": 8.26, "highest_NQR_line_MHz": 4.14}, "S2": {"Vzz_1e21_V_per_m2": -6.11, "asymmetry": 0.24, "isotope": "33S", "quadrupole_coupling_size_MHz": 10.2, "highest_NQR_line_MHz": 5.17}}}, "ground_state": {"method": "r²SCAN", "program": "dft", "energy_above_hull_meV_per_atom": 13, "magnetic_order": "none"}, "notes_on_the_results": {"notes": ["At Rh, S1 and S2, a coarser mesh of k-points may change the gradient by up to a quarter, or by 0.04 × 10²¹ V/m² where it is small."]}, "run_times": {"this_property": ["r²SCAN single point with electric field gradients, 2 runs (7 atoms): 14 s (1,728 k-points) and 21 s (3,456 k-points) on 16 vCPUs (AMD EPYC)."]}}